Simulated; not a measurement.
{"fragment": "SiH3CH3", "formula": "SiCH6", "covered_by": "Br*, 8 in the cell, or 6.5 a nm²", "face": "tetragonal MoSi₂(112)", "about": "Part of a network of reactions for the thermal atomic layer deposition of MoSi2 on itself. The slab was cut from the crystal at rev-vdW-DF2's lattice (a = 3.215, c = 7.867 Å), and is 8.3 Å thick, with its lowest 57% of atoms held and Si outermost. In rev-vdW-DF2 it had the lowest surface energy of 19 endings of 9 low-index faces that aren't polar, each in its smallest cell, at chemical potentials midway between those of the film's equilibria with its two neighbouring solids. In rev-vdW-DF2's tests of this slab with Cl, CO and an adatom, a finer k-mesh than the energies' moved an energy of adsorption by up to 0.02 eV (1.8%), a wider cell (where the site was the same) by 0.03 eV (2.3%), and more held layers by 0.09 eV (7.4%), where the percentages are of those energies' mean size. Its outer atoms shift off their symmetric places, in patterns that lie within 0.02 eV a cell of one another. The film is taken to be this form of the crystal, though it may grow in another, or be amorphous.", "method": "Plane-wave PAW DFT in our DFT code. rev-vdW-DF2 made the structures and vibrations, from starts that learned potentials proposed, and r²SCAN+rVV10, optB88-vdW and RPBE are single points on those structures. optB88-vdW is close kin to rev-vdW-DF2, so their agreement shows little. RPBE has no dispersion, so it binds large fragments too weakly, to the slab and to each other. A star marks what is adsorbed. Energies are electronic, with no zero-point energy unless they say so. PET-MAD ran with D3 dispersion. The slab is Mo24Si60, with its lowest 48 atoms held, in a cell of 1.24 nm² by 27.5 Å, with a dipole correction. Its k-mesh is 2×2 shifted for structures and 3×3 for energies, which are extrapolated from a Gaussian smearing of 0.2 eV. Each energy had a search for lower electronic states. rev-vdW-DF2's also tested for a magnet, and the other methods have spin only where it found one. In a bond or a structure the slab's atoms are marked (s) and the layer's (l), and z is from the slab's highest atom under the layer alone. Atoms count as bonded within 1.22 times the sum of their covalent radii plus 0.1 Å, and hollows of different stacking aren't told apart. Wavenumbers are with the slab held still, so by the reduced mass the stretch of a bond to one of its atoms is too low, by up to about half where that atom is much the lighter. The layer is held still too, so the stretch of a heavy atom's bond to one of its light atoms can be several times too low. The layer's copies are spectators, and whatever the equation names is added to them. Every structure has that same count, which stay whole on the slab but are arranged anew, and its energy is taken against the layer alone, as its own search arranged it, which needn't be the lowest way. What is added can squeeze the spectators into the rest of a small cell, which can cost more than on a wide face at this coverage. Only a metal atom that is added, bare or in a complex, may bond to spectators, and not if one of its ligands is their like. Any other bond to one counts as another species, and so as another step. Whether such a layer would form, or last at a process's temperature, isn't tested here.", "the_layer_alone_in_rev-vdW-DF2": {"copies_by_their_bonds": {"Br to 1 Si": 6, "Br to 1 Mo and 1 Si": 2}, "it_rebuilds_the_face": "It moves atoms of the slab by up to about 0.9 Å."}, "known_errors": ["Against 9 binding energies of H, O and small molecules on Ru, Rh and Ir, derived from measurements, the mean absolute error was 0.33 eV (29% of the mean size) in rev-vdW-DF2, 0.49 (43%) in r²SCAN+rVV10, 0.33 (29%) in optB88-vdW and 0.29 (25%) in RPBE. In rev-vdW-DF2, all of them were too strong. RPBE's error is mostly that of NH₃ and two alkanes, which it binds too weakly or not at all. In rev-vdW-DF2, 7 differences between them of over 0.2 eV (0.61 on average) were 25% off, and 100% had the right sign. So rev-vdW-DF2 missed our pass mark (0.2 eV and 25%, with differences under 50% off and 85% right in sign). Trends between faces are barely tested. No measured case had a halogen, a precursor or a large ligand, or was on Mo or a compound.", "That check is of clean faces. Among spectators only two values were checked, water's binding among O on Ru and CO's barrier to burning among O on Rh (with 0.44 of a layer, against the measured 0.5), and the mean absolute error was 0.18 eV (20% of the mean size) in rev-vdW-DF2, 0.33 (37%) in r²SCAN+rVV10, 0.18 (21%) in optB88-vdW and 0.27 (30%) in RPBE. These are too few for a pass.", "A lower arrangement may exist. A fragment that is no step's reactant has seldom had such a start.", "Of 161 random states and tops on covered faces, a search twice as long from another seed found one lower by over 0.1 eV for 29 (18%), by 1.12 eV at most, and only a higher one for 25. It found one for 1 of the 2 that had none.", "In 14 random cases with no spin in the narrower cells, VASP's r²SCAN+rVV10 gave the saddles' heights over their two ends within 0.008 eV of this program's on average (1.0% of their mean size), and 0.04 eV at worst."], "search": "The learned potential PET-MAD relaxed 112 starts, and then 64 changes to the lowest. The starts brought the free molecule down onto the layer or into a hole in it, or took its poses from the clean face, so a lower form may lie behind a barrier. Some were set aside, as one of the slab's atoms left its site (4 starts). Another learned potential relaxed the lowest again. DFT relaxed 5 of the proposed structures.", "reaction": "SiH3CH3(g) → SiH3CH3*", "its_energy_eV": {"covered": {"rev-vdW-DF2": -0.29, "r²SCAN+rVV10": -0.31, "optB88-vdW": -0.4, "RPBE": 0.31, "range": "0.71 eV, 217% of their mean size (0.11 eV without RPBE)", "signs": "differ, but only by RPBE's"}, "clean": {"rev-vdW-DF2": -0.32, "r²SCAN+rVV10": -0.32, "optB88-vdW": -0.38, "RPBE": 0.14}}, "rise_from_the_clean_face_eV": {"rev-vdW-DF2": 0.03, "r²SCAN+rVV10": 0.0, "optB88-vdW": -0.02, "RPBE": 0.17, "range": "0.19 eV, of values near zero (0.05 eV without RPBE)", "signs": "too near zero to tell"}, "in_rev-vdW-DF2": {"bonded": "it lies clear of the slab", "bonded_on_the_clean_face": "no bond to the slab", "bonds_to_the_slab_Å": "none, and the nearest contact is 3.27 Å", "own_bonds_Å": {"C1–H2": 1.1, "C1–H3": 1.1, "C1–H4": 1.1, "C1–Si5": 1.88, "Si5–H6": 1.5, "Si5–H7": 1.49, "Si5–H8": 1.49}, "bader_charge_e": -0.01, "bader_charges_e": {"C1": -0.71, "H2": 0.01, "H3": 0.01, "H4": 0.01, "Si5": 2.66, "H6": -0.67, "H7": -0.67, "H8": -0.66}, "work_function_eV": {"the_layer_alone": 5.46, "with_it": 5.38}, "wavenumbers_cm-1": "34 50 55 93 115 150 257 512 536 679 851 854 901 910 928 1240 1409 1411 2119 2151 2162 2949 3019 3023", "to_the_nearest_spectators_Å": ["H3–Br(l) 3.46", "H8–Br(l) 3.64", "Si5–Br(l) 3.70"], "structure_Å": "C1 0.00 0.00 4.51; H2 0.81 -0.71 4.26; H3 -0.93 -0.37 4.07; H4 -0.12 0.00 5.61; Si5 0.39 1.73 3.90; H6 0.47 1.76 2.40; H7 1.71 2.18 4.43; H8 -0.65 2.70 4.34; Br(l) -1.60 -2.01 1.10; Br(l) -2.50 5.04 2.25; Br(l) 1.17 4.90 2.16"}, "notes_on_the_results": {"doubts": ["SiH3CH3*, with the layer, moves an atom of the slab by about 0.92 Å, so it doesn't simply lie on the face as that was cut."]}, "run_times": ["a search for a fragment's layers with the learned potential PET-MAD (102 atoms): 2,178 s on 16 vCPUs (AMD EPYC).", "anneals by molecular dynamics, and relaxations with a learned potential, and not DFT (92 atoms): 84 s on one shared H100.", "relaxations with a learned potential, and not DFT, 2 runs (92 to 100 atoms): 2 to 3 s each on one shared H100.", "rev-vdW-DF2 relaxation of a slab in our DFT code, 9 runs (92 to 100 atoms): 58 to 343 s each on 16 vCPUs (AMD EPYC, Intel Xeon).", "rev-vdW-DF2 single point on a slab in our DFT code, with a search for lower electronic states, 4 runs (92 to 100 atoms): 41 to 557 s each on 16 vCPUs (AMD EPYC, Intel Xeon).", "a search for a fragment's poses with the learned potential PET-MAD (92 atoms): 334 s on 16 vCPUs (AMD EPYC).", "a search for a fragment's poses among spectators with the learned potential PET-MAD (100 atoms): 829 s on 16 vCPUs (Intel Xeon).", "r²SCAN+rVV10 single point on a slab in our DFT code, with a search for lower electronic states, 2 runs (92 to 100 atoms): 133 to 178 s each on 16 vCPUs (AMD EPYC).", "optB88-vdW single point on a slab in our DFT code, with a search for lower electronic states, 2 runs (92 to 100 atoms): 49 to 104 s each on 16 vCPUs (AMD EPYC, Intel Xeon).", "RPBE single point on a slab in our DFT code, with a search for lower electronic states, 2 runs (92 to 100 atoms): 46 to 52 s each on 16 vCPUs (AMD EPYC, Intel Xeon).", "rev-vdW-DF2 force constants of an adsorbate by finite differences in our DFT code, 2 runs (100 atoms): 257 to 508 s each on 16 vCPUs (AMD EPYC, Intel Xeon)."]}